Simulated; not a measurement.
{"material": "amorphous SiO₂/largely crystalline HfO₂ with an oxide layer of 50% Al and 50% Eu", "family": "dipole layers between amorphous silica and largely crystalline hafnia", "design": {"dopant": "Eu", "codopant": "Al", "share": 50}, "added_cations_1e14_per_cm2": {"Al": 3.63, "Eu": 3.63}, "method": "Learned potentials made this structure. NEP89 quenched the two films, and PET-MAD relaxed them, and then, with every mass set to 25 u, melted the middle of the stack at 5000 K, held it at 3200 K for 4.5 ps, cooled it to 1400 K in 9 ps and then to 100 K, and relaxed it. r²SCAN in VASP at 420 eV (PAW, Γ point, dipole correction) then relaxed it for up to 12 steps, towards 0.12 eV/Å. Atoms tagged 0 stayed where the potentials put them, and those tagged 2 moved as one body. A threshold shift is the vacuum step of a blank, which is the same stack with a layer of HfO₂, less this stack's. The learned potential is poor for open 4f shells, so it melted Y in place of Eu, and only the DFT relaxation tells the two apart. There Eu is trivalent, with its 4f electrons held in the core, so their levels are left out of the gap. Our DFT code has no PAW file of Eu, Gd or Yb with 4f in the core, so VASP calculated these cells. The undoped ones are our DFT code's.", "check_against_measurements": "This method missed its check: for six elements, differences between mean shifts were 0.32 V off, where 0.25 was allowed and predicting no change gives 0.44. That supports a large change's direction, and not its size. The other quantities are unchecked. Measured with Al alone, in other stacks: +40 mV for each 10¹⁴/cm² (Suarez-Segovia et al., IEEE Electron Device Letters), and +0.12 V for 0.56 nm of its oxide (Zheng et al., IEEE Transactions on Electron Devices, 2022). No measured shift was compared for Eu.", "limits": "There is no silicon channel, gate metal or fixed charge, and the layer was put at the interface by hand. The potentials have no explicit long-range electrostatics. PET-MAD's energies favour large dipoles more than r²SCAN's do, so it probably exaggerates differences between layers. The slab's free faces can set its gap. The melt's height is fixed by an assumed volume for each oxide, which the added thickness mostly repeats.", "note": "This is one small glass. Its step scatters from glass to glass by 0.6 to 1.2 V, depending on the layer, so only the mean of many is a prediction. A state's shares are of its weight inside VASP's PAW spheres, and another division would give other shares.", "zero_of_the_shifts": "The blank only adds HfO₂ to HfO₂, which should shift nothing, yet its vacuum step lies 0.26 ± 0.05 V from that of the stack with no layer, for an unknown cause. So the zero of these shifts is unsure by about that much, and those from the blank were mostly more negative than the measured ones. This layer's mean shift is negative from the blank and positive from the stack with no layer, so the calculation doesn't show which way it moves a threshold.", "threshold_shift_of_all_cells_V": {"mean": -0.202, "standard_error": 0.072, "cells": 128, "mean_from_the_stack_with_no_layer": 0.062}, "r2SCAN": {"vacuum_step_hafnia_less_silica_eV": 0.372, "slab_gap_eV": 1.039, "highest_filled_state_shares": {"O": 0.94, "Si": 0.0, "Hf": 0.06, "Eu": 0.0, "Al": 0.0}, "lowest_empty_state_shares": {"O": 0.52, "Si": 0.48, "Hf": 0.0, "Eu": 0.0, "Al": 0.0}, "threshold_shift_V": -2.371, "largest_force_left_eV_per_angstrom": 0.192, "dopants": {"Al": {"effective_coordination_number": 3.96, "oxygen_bond_angstrom": 1.775, "share_of_its_oxygens_on_Si": 0.47, "share_of_its_oxygens_on_Hf": 0.53}, "Eu": {"effective_coordination_number": 5.38, "oxygen_bond_angstrom": 2.323, "share_of_its_oxygens_on_Si": 0.33, "share_of_its_oxygens_on_Hf": 0.67}}, "Si_O_Si_bridges": 41, "oxygens_on_one_Si": 13, "O_O_bonds": 0}, "HSE06_on_that_structure": {"slab_gap_eV": 2.082}, "structure_from_the_learned_potentials": {"cell_angstrom": [10.5, 10.5, 29.0], "elements": "O O O O Si O O Si O O O Si O O Si O O Si O O O O O O O O O O Si O Si O Si O O Si O Si O O O O Si O Si O O Si O O Si Si Si O O Si O O O O O Si Si O Si Si O Si Si Si O O O O O O O O O O O Hf Hf O Hf Hf O O O O O O O O O O O O O Hf O Hf O Hf O O O Hf O O O O Hf O O O O O Hf O Hf O Hf Hf Hf Hf Hf Hf Hf Hf O O O Hf Hf O O Hf O O O Hf O Hf O Eu O Eu Al O O Al O Eu O O Al Eu O O O Al O O", "tags": "10111101010011110011001101001001100010001001010101010111000000010100100111211111222121211122212122222212121112221111221211211111212212222222111211111111111111111111", "positions_angstrom": [[0.913, 1.762, 10.068], [8.316, 8.392, 5.476], [5.401, 3.602, 11.461], [0.618, 0.401, 12.39], [10.468, 1.488, 11.405], [5.35, 7.516, 15.217], [6.318, 6.711, 5.297], [4.772, 2.174, 11.934], [1.421, 1.264, 5.551], [6.558, 0.117, 10.254], [6.534, 1.057, 5.976], [5.37, 5.598, 5.989], [4.165, 9.38, 10.189], [4.491, 5.279, 9.63], [7.997, 10.248, 10.826], [0.797, 5.629, 12.507], [9.181, 1.003, 5.617], [1.27, 0.757, 8.848], [7.529, 0.151, 14.629], [8.784, 4.985, 13.026], [0.269, 9.429, 5.752], [5.67, 9.144, 5.784], [8.075, 9.674, 12.307], [3.047, 7.457, 8.911], [2.613, 5.385, 7.592], [5.638, 6.108, 11.995], [7.86, 4.992, 8.153], [8.038, 2.604, 7.334], [4.703, 5.051, 11.238], [3.978, 0.631, 5.752], [2.709, 4.539, 6.208], [9.34, 7.369, 12.06], [2.728, 8.628, 10.025], [3.137, 3.019, 6.505], [5.168, 0.045, 8.049], [8.206, 8.943, 8.376], [1.59, 9.744, 9.53], [0.126, 0.5, 6.134], [1.202, 4.577, 5.615], [2.591, 0.856, 7.921], [3.53, 2.387, 12.934], [9.595, 8.329, 7.797], [6.825, 8.054, 6.058], [3.182, 5.034, 11.824], [2.78, 1.459, 6.42], [4.417, 1.412, 10.506], [8.992, 4.563, 5.814], [8.901, 8.549, 13.1], [10.44, 6.802, 5.823], [6.064, 1.422, 12.686], [10.389, 5.257, 6.296], [0.743, 10.311, 13.931], [3.793, 6.082, 8.432], [9.05, 0.976, 10.74], [9.442, 5.258, 10.512], [6.842, 1.498, 14.108], [3.939, 5.173, 5.32], [8.042, 10.459, 7.81], [7.034, 8.044, 7.687], [0.086, 0.824, 7.747], [4.993, 6.322, 7.389], [9.786, 8.22, 6.182], [7.77, 4.099, 6.803], [8.405, 8.938, 9.94], [9.235, 4.966, 9.022], [5.037, 0.137, 9.699], [6.305, 4.276, 6.145], [5.329, 0.082, 6.426], [9.78, 5.833, 12.086], [7.97, 1.132, 6.698], [10.423, 5.112, 7.931], [0.552, 0.745, 17.912], [3.115, 0.608, 16.636], [9.619, 3.522, 20.003], [5.693, 7.061, 23.649], [2.125, 5.608, 19.1], [4.403, 3.77, 19.952], [8.641, 2.419, 17.291], [4.56, 10.435, 20.095], [4.534, 7.004, 20.104], [8.456, 1.809, 21.887], [1.736, 8.806, 23.275], [4.322, 0.058, 22.176], [2.787, 7.277, 16.66], [9.569, 3.559, 22.176], [0.186, 5.184, 19.43], [5.734, 5.304, 21.693], [7.818, 7.871, 14.094], [10.128, 9.092, 13.95], [7.953, 8.386, 17.019], [8.135, 7.055, 23.701], [2.883, 0.057, 23.7], [3.207, 5.308, 21.888], [7.935, 2.746, 14.313], [0.442, 7.059, 23.647], [5.282, 2.492, 17.543], [5.693, 3.557, 23.651], [0.485, 8.805, 21.69], [2.883, 3.557, 23.703], [1.735, 5.307, 23.275], [8.134, 0.056, 23.699], [6.988, 8.806, 23.276], [6.984, 7.067, 19.22], [1.736, 1.805, 23.275], [4.394, 5.561, 17.904], [0.484, 5.308, 21.689], [3.026, 4.056, 16.088], [2.977, 3.844, 18.174], [9.955, 7.027, 20.057], [3.206, 1.808, 21.887], [8.458, 8.806, 21.886], [8.455, 5.308, 21.885], [8.09, 6.42, 17.469], [0.214, 3.54, 14.905], [3.102, 1.892, 18.896], [4.782, 8.598, 18.046], [8.134, 3.558, 23.703], [5.734, 1.799, 21.693], [4.0, 5.844, 15.785], [0.483, 1.798, 21.691], [6.903, 3.635, 16.288], [6.917, 2.988, 19.741], [6.986, 1.805, 23.277], [5.998, 9.023, 19.511], [6.834, 8.986, 15.542], [5.77, 5.348, 19.538], [8.488, 1.904, 19.355], [0.058, 2.221, 16.607], [4.321, 3.558, 22.179], [5.243, 1.8, 19.532], [2.883, 7.057, 23.701], [5.734, 8.805, 21.693], [1.005, 3.532, 17.909], [9.572, 0.058, 22.174], [6.986, 5.307, 23.277], [3.206, 8.807, 21.886], [0.443, 3.559, 23.645], [4.321, 7.059, 22.176], [5.694, 0.058, 23.649], [0.442, 0.057, 23.647], [6.925, 4.789, 17.958], [3.218, 7.42, 18.604], [7.96, 5.312, 15.747], [9.572, 7.058, 22.174], [0.352, 0.912, 15.053], [6.771, 5.954, 13.813], [2.905, 6.092, 14.105], [2.212, 3.861, 13.812], [2.375, 6.486, 12.426], [2.122, 9.207, 18.764], [9.368, 0.168, 20.072], [9.448, 3.443, 13.7], [9.897, 5.91, 17.78], [0.014, 9.036, 19.416], [6.838, 0.378, 19.062], [2.335, 7.876, 11.403], [4.732, 1.284, 16.358], [3.47, 9.09, 15.66], [10.249, 2.844, 12.244], [2.169, 9.633, 14.143], [5.563, 4.708, 15.17], [2.272, 0.483, 18.202], [5.333, 10.194, 15.947], [5.772, 2.106, 15.186]]}, "structure_after_r2SCAN": {"cell_angstrom": [10.5, 10.5, 29.0], "elements": "O O O O Si O O Si O O O Si O O Si O O Si O O O O O O O O O O Si O Si O Si O O Si O Si O O O O Si O Si O O Si O O Si Si Si O O Si O O O O O Si Si O Si Si O Si Si Si O O O O O O O O O O O Hf Hf O Hf Hf O O O O O O O O O O O O O Hf O Hf O Hf O O O Hf O O O O Hf O O O O O Hf O Hf O Hf Hf Hf Hf Hf Hf Hf Hf O O O Hf Hf O O Hf O O O Hf O Hf O Eu O Eu Al O O Al O Eu O O Al Eu O O O Al O O", "tags": "10111101010011110011001101001001100010001001010101010111000000010100100111211111222121211122212122222212121112221111221211211111212212222222111211111111111111111111", "positions_angstrom": [[0.839, 1.775, 10.038], [8.316, 8.392, 5.476], [5.059, 3.575, 11.59], [0.298, 0.367, 12.26], [10.3, 1.543, 11.314], [5.097, 7.487, 15.235], [6.318, 6.711, 5.297], [4.398, 2.114, 11.91], [1.421, 1.264, 5.551], [6.436, 0.206, 10.247], [6.534, 1.057, 5.976], [5.37, 5.598, 5.989], [4.094, 9.389, 10.192], [4.445, 5.161, 9.56], [7.883, 10.345, 10.779], [0.483, 5.709, 12.543], [9.181, 1.003, 5.617], [1.27, 0.757, 8.848], [7.204, 0.144, 14.619], [8.423, 5.02, 12.903], [0.269, 9.429, 5.752], [5.67, 9.144, 5.784], [7.945, 9.832, 12.278], [3.074, 7.464, 8.897], [2.613, 5.385, 7.592], [5.146, 6.15, 11.962], [7.86, 4.992, 8.153], [8.038, 2.604, 7.334], [4.364, 4.991, 11.193], [3.978, 0.631, 5.752], [2.709, 4.539, 6.208], [9.038, 7.448, 12.055], [2.669, 8.621, 10.0], [3.137, 3.019, 6.505], [5.168, 0.045, 8.049], [8.206, 8.943, 8.376], [1.552, 9.743, 9.485], [0.126, 0.5, 6.134], [1.202, 4.577, 5.615], [2.591, 0.856, 7.921], [3.064, 2.279, 12.781], [9.595, 8.329, 7.797], [6.825, 8.054, 6.058], [2.764, 4.961, 11.524], [2.78, 1.459, 6.42], [4.209, 1.439, 10.398], [8.992, 4.563, 5.814], [8.624, 8.633, 13.112], [10.44, 6.802, 5.823], [5.593, 1.274, 12.694], [10.389, 5.257, 6.296], [0.457, 10.377, 13.836], [3.793, 6.082, 8.432], [8.88, 1.115, 10.597], [9.347, 5.353, 10.488], [6.464, 1.456, 14.057], [3.939, 5.173, 5.32], [8.042, 10.459, 7.81], [7.034, 8.044, 7.687], [0.086, 0.824, 7.747], [4.993, 6.322, 7.389], [9.786, 8.22, 6.182], [7.77, 4.099, 6.803], [8.327, 9.008, 9.942], [9.235, 4.966, 9.022], [4.929, 0.165, 9.684], [6.305, 4.276, 6.145], [5.329, 0.082, 6.426], [9.481, 5.919, 12.092], [7.97, 1.132, 6.698], [10.423, 5.112, 7.931], [-0.108, 0.685, 17.586], [2.703, 0.481, 16.529], [8.716, 3.55, 19.759], [4.709, 7.08, 23.389], [1.327, 5.589, 18.876], [3.517, 3.786, 19.736], [7.91, 2.416, 17.132], [3.57, 10.452, 19.831], [3.611, 7.046, 19.868], [7.472, 1.829, 21.627], [0.752, 8.826, 23.016], [3.338, 0.077, 21.916], [2.171, 7.173, 16.357], [8.585, 3.579, 21.916], [-0.59, 5.133, 19.237], [4.75, 5.324, 21.433], [7.487, 7.962, 14.045], [9.857, 9.143, 13.976], [7.669, 8.438, 17.092], [7.151, 7.075, 23.442], [1.899, 0.076, 23.44], [2.223, 5.327, 21.628], [7.521, 2.706, 14.018], [-0.542, 7.079, 23.388], [4.563, 2.587, 17.382], [4.709, 3.576, 23.391], [-0.499, 8.825, 21.43], [1.899, 3.576, 23.443], [0.751, 5.326, 23.015], [7.15, 0.076, 23.44], [6.004, 8.826, 23.017], [6.061, 7.164, 19.05], [0.752, 1.824, 23.016], [3.662, 5.515, 17.747], [-0.5, 5.327, 21.429], [2.381, 4.049, 15.907], [2.224, 3.828, 17.982], [8.878, 6.95, 19.697], [2.222, 1.828, 21.627], [7.474, 8.826, 21.626], [7.471, 5.328, 21.626], [7.499, 6.451, 17.561], [-0.375, 3.607, 14.845], [2.303, 1.893, 18.618], [3.889, 8.578, 17.822], [7.15, 3.578, 23.443], [4.75, 1.818, 21.434], [3.479, 5.729, 15.669], [-0.501, 1.818, 21.432], [6.31, 3.688, 16.313], [6.023, 2.996, 19.58], [6.002, 1.825, 23.018], [5.03, 9.038, 19.331], [6.542, 8.999, 15.56], [4.929, 5.404, 19.365], [7.591, 1.938, 19.195], [-0.634, 2.245, 16.443], [3.337, 3.578, 21.92], [4.364, 1.814, 19.338], [1.899, 7.076, 23.441], [4.75, 8.824, 21.433], [0.257, 3.476, 17.75], [8.588, 0.078, 21.914], [6.002, 5.326, 23.018], [2.222, 8.827, 21.626], [-0.541, 3.578, 23.385], [3.337, 7.078, 21.917], [4.71, 0.078, 23.389], [-0.542, 0.077, 23.388], [6.268, 4.851, 17.945], [2.332, 7.37, 18.324], [7.358, 5.355, 15.796], [8.588, 7.077, 21.914], [0.046, 1.072, 14.84], [6.337, 6.0, 13.799], [2.681, 6.041, 13.887], [1.673, 3.755, 13.675], [2.11, 6.425, 12.27], [1.256, 9.11, 18.47], [8.469, 0.202, 19.799], [9.013, 3.446, 13.53], [9.297, 5.801, 17.527], [-0.983, 9.046, 18.938], [5.905, 0.376, 18.887], [2.16, 7.857, 11.315], [4.297, 1.221, 16.279], [3.165, 8.976, 15.509], [10.09, 2.898, 12.187], [1.899, 9.742, 13.982], [5.032, 4.636, 15.037], [1.61, 0.382, 17.947], [5.032, 10.16, 15.965], [5.428, 2.05, 15.174]]}, "run_times": ["melt and quench of 2 cells with the learned potential PET-MAD, 64 runs (164 atoms): 2,429 to 6,359 s each on 4 vCPUs (AMD EPYC, Intel Xeon).", "r²SCAN relaxation in VASP, 128 runs (164 atoms): 1,006 to 4,947 s each on 16 vCPUs (AMD EPYC, Intel Xeon).", "HSE06 single point in VASP, 4 runs (164 atoms): 1,212 to 1,855 s each on 16 vCPUs (AMD EPYC)."]}